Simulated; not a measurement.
{"formula": "CuRh2Se4", "space_group": "C2/m", "property": "relaxed structure and formation energy", "method": {"name": "r²SCAN", "program": "dft", "known_error": "On compounds other than oxides and halides in our tests, it missed measured formation enthalpies by 0.06 eV per atom and volumes by 1.6% on average. Its competing phases and elements may have used any of our builds. Put on one zero, their energies agreed within 0.13 meV per atom in nine of ten, but about one magnetic run in fifty ended in another state."}, "notes": ["A learned potential took the relaxation's first steps, and DFT finished it. No distortion of lower symmetry was looked for, except any that an order of spins or orbitals brings, so the crystal may be unstable against one.", "The hull is built from a list of measured and predicted phases of these elements, in the same method. Most of those were relaxed by a learned potential and then loosely by DFT, which in a few left the potential's cell as it was.", "In our tests the cohesive energies of 22 transition metals missed by 0.4 eV per atom on average, and a compound carries its elements' errors in proportion.", "The states at the Fermi level are averaged over about 0.1 eV.", "A label such as Se1 counts that element's sites, in the structure's order.", "The formation energy is relative to fcc Cu, fcc Rh and trigonal Se."], "structure": {"cell": {"a": 12.616, "b": 3.766, "c": 6.447, "beta": 121.34}, "sites": [["Cu", "2a", 0, 0, 0], ["Rh", "4i", 0.2554, 0, 0.2643], ["Se", "4i", 0.1295, 0, 0.463], ["Se", "4i", 0.3667, 0, 0.0343]], "relaxed_in": "r²SCAN", "before_relaxation": {"source": "a calculated one from the Alexandria database", "space_group": "C2/m", "cell": {"a": 12.564, "b": 3.807, "c": 6.546, "beta": 121.33}, "sites": [["Cu", "2a", 0, 0, 0], ["Rh", "4i", 0.2555, 0, 0.2646], ["Se", "4i", 0.1292, 0, 0.465], ["Se", "4i", 0.3661, 0, 0.0327]]}}, "values": {"formation_energy_eV_per_atom": -0.399, "energy_above_hull_meV_per_atom": 83, "cohesive_energy_eV_per_atom": 3.95, "band_gap_eV": 0.0, "states_at_fermi_level_per_eV_per_atom": 0.5, "unenhanced_sommerfeld_coefficient_mJ_per_K2_per_mol_of_atoms": 1.17, "density_g_per_cm3": 7.43, "volume_Å3_per_atom": 18.69, "magnetic_order": "none", "dimensions_of_bonding": 3, "is_polar": false, "nearest_neighbours_Å": {"Rh–Se": 2.47, "Cu–Se": 2.55}, "neighbours": {"Cu": "6 Se (2 at 2.55 and 4 at 2.61 Å) and 2 Rh at 2.75 Å [CuSe₆ octahedron]", "Rh": "6 Se at 2.47 to 2.56 Å and 1 Cu at 2.75 Å [RhSe₆ octahedron, angles 82 to 99°]", "Se1": "3 Rh (2 at 2.47 and 1 at 2.51 Å) and 1 Cu at 2.55 Å", "Se2": "3 Rh (1 at 2.52 and 2 at 2.56 Å) and 2 Cu at 2.61 Å"}, "shortest_distances_of_other_pairs_Å": {"Rh–Rh": 3.64, "Cu–Cu": 3.77}, "lowest_mixture_of_other_formulas": [{"formula": "RhSe2", "space_group": "Pnma", "share_of_atoms": 0.857, "formation_energy_eV_per_atom": -0.517, "structure_is_from": "the Materials Project"}, {"formula": "Cu", "share_of_atoms": 0.143}], "energy_above_that_mixture_meV_per_atom": 44}, "measured": ["Measured on CuRh2Se4 (Fd-3m): Sommerfeld coefficient 3.01 mJ/(K² mol of atoms) (at up to 6 K, from the heat capacity, on a polycrystal).", "Measured on CuRh2Se4 (Fd-3m): band gap 0 eV (a metal, no gap)."], "notes_on_the_results": {"notes": ["Through its 6 Se, Cu shares faces with 2 Rh, edges with 2 Cu, and corners with 12 Rh. Through its 6 Se, Rh shares a face with 1 Cu, edges with 6 Rh, and corners with 6 Cu.", "The crystal lies 83 meV per atom above another structure of this formula, one from the Materials Project in space group Fd-3m. That structure has a formation energy of −0.483 eV per atom and 19.5 Å³ per atom, and is listed with 14 atoms in its primitive cell. On its own mesh of k-points, that structure's gap is zero in r²SCAN. The Materials Project or the COD lists a sample in that space group.", "No lower state came from starting with parallel or opposed spins."]}, "run_times": {"relaxation_and_ground_state": ["The learned potential PET-MAD, first guess at the structure, which DFT may not use (7 atoms): 13 s on 4 vCPUs (Intel Xeon).", "r²SCAN single point, 8 runs (7 atoms): from 11 s (72 k-points, spin-polarised) to 22 s (240 k-points, spin-polarised, light settings) on 4 vCPUs (AMD EPYC), summing to 2.0 min.", "r²SCAN single point, 5 runs: from 10 s (14 atoms, 120 k-points, spin-polarised, light settings) to 27 s (14 atoms, 180 k-points, spin-polarised, light settings) on 16 vCPUs, summing to 96 s.", "r²SCAN relaxation (7 atoms, 288 k-points, 7 steps): 13 s on 16 vCPUs (AMD EPYC).", "r²SCAN single point with band energies (7 atoms, 384 k-points, bands at 464 k-points): 17 s on 16 vCPUs (AMD EPYC).", "Together these used 43 vCPU-minutes."]}}